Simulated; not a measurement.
{"formula": "Zr2CuGe", "space_group": "P2_1/m", "property": "Bader charges", "method": {"name": "r²SCAN, with Bader's analysis of the density", "program": "our DFT code", "known_error": "In our tests on over 100 crystals, our DFT code's and VASP's mean charges of an element differed by 0.01 e in the median, and by about 0.3 e at most, in perchlorates, where our DFT code's match a calculation with all the electrons."}, "notes": ["A Bader charge is not an oxidation state: in a salt it's usually smaller, and in an alloy it also counts how the atoms share the space.", "Our own script averages the atoms' charges, and gives any maximum of the density on a bond between two like atoms of a non-metal or metalloid to those atoms.", "Electrons between the atoms, as in an electride, count as an atom's unless the density has a maximum there."], "caution": "The crystal's structure or ground state is in some doubt; see the notes after the results.", "structure": {"cell": {"a": 5.42, "b": 3.792, "c": 7.605, "beta": 110.37}, "sites": [["Zr", "2e", 0.2091, 0.25, 0.4213], ["Zr", "2e", 0.2074, 0.25, 0.9331], ["Cu", "2e", 0.6486, 0.25, 0.7888], ["Ge", "2e", 0.6544, 0.25, 0.2899]], "relaxed_in": "r²SCAN", "starting_structure": "a calculated one from the Alexandria database"}, "values": {"mean_charges_e": {"Zr": 1.43, "Cu": -1.31, "Ge": -1.55}, "mean_basin_volumes_Å3": {"Zr": 15.8, "Cu": 18.9, "Ge": 22.7}}, "ground_state": {"method": "r²SCAN", "program": "our DFT code", "energy_above_hull_meV_per_atom": 60, "magnetic_order": "ferromagnetic", "kind_of_order_is_decided_in_this_method": false}, "notes_on_the_results": {"notes": ["The remaining notes are on the crystal's structure and ground state.", "The magnetic order is undecided, since the lowest states are too close to rank with confidence. DFT often gives a metal weak moments that the real one lacks, so this one's may not be real."]}, "run_times": {"this_property": ["Our DFT code, r²SCAN single point with Bader charges (8 atoms, 630 k-points, spin-polarised): 57 s on 16 vCPUs (AMD EPYC)."]}}